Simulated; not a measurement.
{"formula": "LiMgPtAl", "space_group": "F-43m", "property": "optical response and colour of a metal", "method": {"name": "r²SCAN", "program": "dft", "known_error": "In our tests on 21 metals, its reflectance near 633 nm missed the measured one by 4 percentage points in the median, but by 19 to 28 in copper, TiN and AuAl₂, and in an earlier test by 38 in VN."}, "notes": ["The spectrum is that of independent particles, without local fields or spin–orbit coupling. The free electrons' damping isn't calculated, but taken as 0.1 eV. The transitions between bands are smeared by 0.1 eV, and their lifetimes, which would smooth peaks and dips, are left out.", "A reflectance is a flat surface's at normal incidence, and the colour is that of its mirror reflection in daylight. They and ε are means over polarisations. The film is free-standing and has that mean ε, and the sunlight is AM1.5G. The sphere is far smaller than the wavelength, and a value for a range is a mean over photon energy. The dip is the lowest clear local minimum from 390 to 750 nm, and its place is only rough.", "The lowest plasmon is taken as the first energy at which ε₁ rises through zero with an ε₂ under 2, or under 5 if that zero is sharp. The strongest peak of energy loss can lie far higher."], "values": {"unscreened_plasma_energy_of_free_electrons_eV": 7.62, "lowest_plasmon_eV": 6.88, "interband_onset_eV": null, "reflectance_percent": {"450 nm": 39, "550 nm": 81, "633 nm": 87, "650 nm": 88}, "permittivity_at_633_nm": {"ε1": -13, "ε2": 3.4}, "dip_in_reflectance": {"wavelength_nm": 400, "reflectance_percent": 15}, "interband_ε2": {"0.5 eV": 27, "0.75 eV": 33, "1 eV": 17, "1.25 eV": 9.4, "1.5 eV": 5.2, "2 eV": 2.5, "3 eV": 2.6, "5 eV": 8.5}, "plasmonic_quality_−ε1/ε2_at_633_nm": 3.7, "colour_CIELAB": {"L*": 91, "a*": -6, "b*": 36, "C*": 36}, "sunlight_absorbed_by_an_opaque_piece_percent": 21, "daylight_through_a_10_nm_film_percent": 64, "absorption_of_a_small_sphere_in_water_um2_per_um3": {"400 to 700 nm": 46, "700 to 1350 nm": 1.6}, "mean_interband_ε2_from_800_to_2500_nm": 18}, "structure": {"cell": {"a": 6.198}, "sites": [["Li", "4a", 0, 0, 0], ["Mg", "4c", 0.25, 0.25, 0.25], ["Pt", "4b", 0.5, 0.5, 0.5], ["Al", "4d", 0.75, 0.75, 0.75]], "relaxed_in": "r²SCAN", "starting_structure": "a calculated one from the Open Quantum Materials Database"}, "ground_state": {"method": "r²SCAN", "program": "dft", "energy_above_hull_meV_per_atom": 0, "magnetic_order": "none"}, "notes_on_the_results": {"notes": ["The mean ε₁ first rises through zero at 2.94 eV, but with an ε₂ of 2.8 that is too damped to count as a plasmon. With such a loss a zero counts only if its width is under a fifth of its energy, and this one's width is 0.67 eV. The lowest zero that is sharp, or has little loss, is the plasmon at 6.88 eV.", "Up to 8 eV, the mean ε₂ of the transitions between bands has a local peak of 11 at 4.2 eV. It is already over 1 at 0.3 eV, the lowest energy that is looked at, so no onset is given. A clear window, in which it stays under 1 just above the plasmon, is looked for only where the plasmon lies under 5 eV.", "Between 0.5 and 5 eV, a small sphere of it in water absorbs with its most prominent peak at 2.51 eV, where its cross-section for each volume is 104 μm² per μm³ and ε is −3.6 + 2.6i. The sphere's plasmon needs ε₁ near −3.5 and a small ε₂."]}, "run_times": {"this_property": ["r²SCAN single point with independent-particle optics (4 atoms, 1,024 k-points, 42 bands, k·p interpolation between the k-points): 20 s on 4 vCPUs (Intel Xeon)."]}}